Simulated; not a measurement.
{"formula": "Sn3SbF9", "space_group": "Pbcm", "property": "effective masses", "method": {"name": "r²SCAN without spin–orbit coupling or phonons, as the bare bands' conductivity masses, averaged over each edge's carriers at 300 K", "program": "The DFT code and BoltzTraP2 26.3.1", "known_error": "In our tests against HSE06 with spin–orbit coupling, r²SCAN's mean masses were 8% off for the electrons of 12 semiconductors and 13% off for the holes of nine, which were mostly too light."}, "notes": ["A carrier's mass is the harmonic mean over directions.", "The distance to the next band is the least at one k-point, among the states within 0.1 eV of the edge.", "Spin–orbit coupling on its heavy atoms can change the masses markedly.", "The remaining notes are on the crystal's structure and ground state.", "The gap of a halide in r²SCAN is typically 25 to 35% too narrow, by our tests."], "caution": "Some of these results are doubtful; see the notes after them.", "structure": {"cell": {"a": 4.699, "b": 9.237, "c": 20.9}, "sites": [["Sn", "4c", 0.056, 0.25, 0], ["Sn", "8e", 0.4845, 0.5138, 0.1206], ["Sb", "4d", 0.0644, 0.7465, 0.25], ["F", "4d", 0.173, 0.4184, 0.25], ["F", "8e", 0.1979, 0.0432, 0.0519], ["F", "8e", 0.2154, 0.172, 0.1854], ["F", "8e", 0.2276, 0.6305, 0.6597], ["F", "8e", 0.3847, 0.1781, 0.5605]], "relaxed_in": "r²SCAN", "starting_structure": "a calculated one from the Materials Project"}, "values": {"electron_mass_mₑ": 1.0, "electron_masses_by_direction_mₑ": {"along c": 0.66, "along a": 1.3, "along b": 1.5}, "electron_density_of_states_mass_mₑ": 1.1, "effective_density_of_conduction_states_at_300_K_per_cm3": 2.7e+19, "conduction_bottom_at": "Γ", "distance_to_the_next_conduction_band_eV": 0.1, "hole_mass_mₑ": 1.6, "hole_masses_by_direction_mₑ": {"along c": 0.92, "along a": 2.3, "along b": 3.2}, "hole_density_of_states_mass_mₑ": 1.8, "effective_density_of_valence_states_at_300_K_per_cm3": 6.1e+19, "valence_top_at": "Γ", "distance_to_the_next_valence_band_eV": 0.0}, "ground_state": {"method": "r²SCAN", "program": "dft", "energy_above_hull_meV_per_atom": 2, "magnetic_order": "none"}, "notes_on_the_results": {"notes": ["A check of the slopes at some points suggests that the interpolation makes the holes about 8% too light."]}, "run_times": {"this_property": ["r²SCAN single point with band energies, 6 runs (52 atoms, 12 k-points): from 23 s (bands at 23 k-points) to 2.8 min (bands at 320 k-points) on 16 vCPUs (AMD EPYC), summing to 11 min.", "BoltzTraP2, band interpolation and Boltzmann transport (52 atoms, 12 bands, 463 irreducible k-points): 7 s on 4 vCPUs (Intel Xeon).", "Together these used 2.9 vCPU-hours."]}}